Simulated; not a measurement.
{"material": "amorphous La₀.₇Be₀.₃O₀.₈₂N₀.₃₅ on GaSb", "family": "amorphous insulators on silicon, germanium and other cubic channels", "design": {"channel": "GaSb", "host": "La", "guest": "Be", "share": 0.3, "nitrogen": 0.3}, "what": "one periodic stack of amorphous La₀.₇Be₀.₃O₀.₈₂N₀.₃₅ and GaSb(001), with two interfaces", "formula": "Be22Ga48La51N29O67Sb40", "method": "A stack is periodic, with two abrupt interfaces on GaSb(001), and has no native oxide, interlayer, hydrogen or fixed charge. Both of the channel's faces end in Ga. The insulator has just enough extra anions to take the electrons of the faces' cut bonds. The insulator was melted and quenched between the faces by the learned potential PET-MAD, with every mass set to 25 u, under restraints that keep the channel whole, its back bonds free of anions, the anions apart and the film unpolarised. Then r²SCAN relaxed it for up to about eight steps at one k-point, with the channel's inner planes held, and lined up the two sides by the potentials at their atoms. The insulator's edges are medians over 6 cells of the glass alone, which PET-MAD quenched and r²SCAN relaxed. They are from PBE0 with 1/ε∞ of exact exchange, in one snapshot of PET-MAD's zero-point and 300 K vibrations. The channel's edges are HSE06's at r²SCAN's lattice, with the valence edge raised as spin–orbit coupling raises r²SCAN's. The code is our DFT code, but for the channel's lattice and spin–orbit shift and the glass's ε∞, which are VASP's.", "check_against_measurements": {"summary": "This method failed its check, against internal photoemission from one group on 12 channels and photoemission from seven groups on silicon. Between channels, a change in the insulator's conduction edge over the channel's valence edge was 0.68 eV off (root mean square), where 0.5 was allowed and predicting no change gives 0.70. A change of insulator was 0.69 eV off for electrons, against 0.64, and 0.87 for holes, against 0.92. Without silica, both were about twice as far off as predicting no change. Against internal photoemission, the conduction edges of insulators other than silica lay 0.5 eV too low on silicon, on average, and 0.5 eV too high on germanium. Barriers for holes were 0.7 eV too high on average, and Al₂O₃'s and HfO₂'s on silicon 0.9 to 2.3 eV too high. Nine of the alloy channels weren't compared, SiGe among them. The channel's gap, which the barrier for electrons subtracts, is unchecked, as are the density, the permittivity and the bonds.", "properties": {}}, "caveats": ["The potential feels no long-range field, and it sets where the ions near the interface end up, and so the interface's dipole. Melting eight pairs again in r²SCAN moved their mean barriers by up to 0.7 eV, and the standard errors leave that out.", "A stack has a gap if r²SCAN gives it over 0.3 eV at its one k-point. The others are averaged in, and the mean is unsound if they are the majority.", "By our own rule, a cell is partly crystallised if its cations' strongest Bragg peak is over half a perfect crystal's. Glassy ones have 0.15 to 0.4 of it, and some lie between.", "The hybrid's gaps of these glasses can miss those of real films by about 2 eV either way. Silica's is 9.9 eV against a measured 8.9 (Afanas'ev and Stesmans, 2000)."], "this_stack": {"electron_barrier_ev": 1.785, "hole_barrier_ev": 1.117, "r2scan_gap_at_one_k_point_ev": 0.2}, "mean_of_all_stacks": {"electron_barrier_ev": 1.613, "hole_barrier_ev": 1.289, "percent_with_a_gap": 60.0}, "partly_crystallised": false, "strongest_bragg_peak_of_the_cations": 0.173, "mean_atom_of_the_channel_faces": {"bonds_to_insulator_anions": 1.812, "bonds_to_insulator_cations": 0.0, "bonds_along_the_face": 0.125, "share_with_under_four_bonds": 0.125}, "largest_force_left_ev_angstrom": 0.116, "quench_ps": 14.4, "structure_from_learned_potential": {"lattice_angstrom": [[12.272, 0.0, 0.0], [0.0, 12.272, 0.0], [0.0, 0.0, 34.582]], "sites_fractional": [["Ga", 0.0266, 0.0044, 0.4415], ["Ga", 0.1657, 0.2367, 0.4494], ["Ga", 0.0042, 0.5502, 0.4449], ["Ga", 0.2367, 0.7058, 0.4412], ["Ga", 0.5157, 0.0426, 0.447], ["Ga", 0.7351, 0.2299, 0.4376], ["Ga", 0.5661, 0.5395, 0.4363], ["Ga", 0.6821, 0.6995, 0.4468], ["Sb", 0.0994, 0.3849, 0.4], ["Sb", 0.3609, 0.1441, 0.4054], ["Sb", 0.1381, 0.8676, 0.3978], ["Sb", 0.3828, 0.6098, 0.3984], ["Sb", 0.6279, 0.3712, 0.3942], ["Sb", 0.8771, 0.1117, 0.3989], ["Sb", 0.6162, 0.8787, 0.4055], ["Sb", 0.8592, 0.6422, 0.4002], ["Ga", 0.9942, 0.2466, 0.3547], ["Ga", 0.2575, 0.0064, 0.3567], ["Ga", 0.9985, 0.7521, 0.3557], ["Ga", 0.245, 0.4927, 0.3553], ["Ga", 0.4918, 0.246, 0.3552], ["Ga", 0.7439, 0.9908, 0.3564], ["Ga", 0.4998, 0.7544, 0.3567], ["Ga", 0.7554, 0.5023, 0.3544], ["Sb", 0.125, 0.125, 0.3105], ["Sb", 0.375, 0.375, 0.3105], ["Sb", 0.125, 0.625, 0.3105], ["Sb", 0.375, 0.875, 0.3105], ["Sb", 0.625, 0.125, 0.3105], ["Sb", 0.875, 0.375, 0.3105], ["Sb", 0.625, 0.625, 0.3105], ["Sb", 0.875, 0.875, 0.3105], ["Ga", 0.0, 0.0, 0.2662], ["Ga", 0.25, 0.25, 0.2662], ["Ga", 0.0, 0.5, 0.2662], ["Ga", 0.25, 0.75, 0.2662], ["Ga", 0.5, 0.0, 0.2662], ["Ga", 0.75, 0.25, 0.2662], ["Ga", 0.5, 0.5, 0.2662], ["Ga", 0.75, 0.75, 0.2662], ["Sb", 0.125, 0.375, 0.2218], ["Sb", 0.375, 0.125, 0.2218], ["Sb", 0.125, 0.875, 0.2218], ["Sb", 0.375, 0.625, 0.2218], ["Sb", 0.625, 0.375, 0.2218], ["Sb", 0.875, 0.125, 0.2218], ["Sb", 0.625, 0.875, 0.2218], ["Sb", 0.875, 0.625, 0.2218], ["Ga", 0.0, 0.25, 0.1774], ["Ga", 0.25, 0.0, 0.1774], ["Ga", 0.0, 0.75, 0.1774], ["Ga", 0.25, 0.5, 0.1774], ["Ga", 0.5, 0.25, 0.1774], ["Ga", 0.75, 0.0, 0.1774], ["Ga", 0.5, 0.75, 0.1774], ["Ga", 0.75, 0.5, 0.1774], ["Sb", 0.125, 0.125, 0.1331], ["Sb", 0.375, 0.375, 0.1331], ["Sb", 0.125, 0.625, 0.1331], ["Sb", 0.375, 0.875, 0.1331], ["Sb", 0.625, 0.125, 0.1331], ["Sb", 0.875, 0.375, 0.1331], ["Sb", 0.625, 0.625, 0.1331], ["Sb", 0.875, 0.875, 0.1331], ["Ga", 0.0027, 0.9977, 0.0871], ["Ga", 0.2536, 0.2513, 0.0876], ["Ga", 0.9997, 0.4992, 0.0878], ["Ga", 0.2507, 0.7525, 0.0883], ["Ga", 0.5017, 0.9979, 0.0883], ["Ga", 0.755, 0.2484, 0.0863], ["Ga", 0.5024, 0.4951, 0.0866], ["Ga", 0.7548, 0.7492, 0.0878], ["Sb", 0.1214, 0.3697, 0.0416], ["Sb", 0.3912, 0.1332, 0.0425], ["Sb", 0.1307, 0.8769, 0.0412], ["Sb", 0.378, 0.631, 0.0437], ["Sb", 0.6297, 0.3696, 0.0402], ["Sb", 0.8937, 0.1285, 0.0384], ["Sb", 0.628, 0.8733, 0.0424], ["Sb", 0.8823, 0.6286, 0.0419], ["Ga", 0.0572, 0.2056, 0.9851], ["Ga", 0.2515, 0.0209, 0.9993], ["Ga", 0.0206, 0.7386, 0.9937], ["Ga", 0.2169, 0.5404, 0.0027], ["Ga", 0.5454, 0.2251, 0.9871], ["Ga", 0.7179, 0.0413, 0.0069], ["Ga", 0.541, 0.7117, 0.9986], ["Ga", 0.7414, 0.5137, 0.9975], ["O", 0.1809, 0.2268, 0.6581], ["O", 0.4942, 0.7878, 0.9515], ["La", 0.996, 0.4914, 0.9475], ["La", 0.0148, 0.1368, 0.6443], ["N", 0.7369, 0.4704, 0.5302], ["O", 0.0582, 0.3767, 0.581], ["O", 0.2722, 0.2962, 0.8994], ["O", 0.7881, 0.3068, 0.4801], ["O", 0.1218, 0.09, 0.8716], ["N", 0.2847, 0.5977, 0.835], ["La", 0.068, 0.7022, 0.8651], ["O", 0.3011, 0.7466, 0.672], ["Be", 0.8728, 0.807, 0.8735], ["La", 0.5875, 0.0623, 0.6861], ["La", 0.1092, 0.7998, 0.5069], ["O", 0.6988, 0.394, 0.7433], ["Be", 0.0431, 0.9573, 0.5973], ["Be", 0.8241, 0.4193, 0.4983], ["O", 0.3863, 0.8309, 0.7356], ["O", 0.8268, 0.069, 0.659], ["O", 0.9755, 0.9229, 0.4835], ["O", 0.01, 0.0919, 0.7102], ["La", 0.5179, 0.456, 0.7213], ["La", 0.6728, 0.7261, 0.8429], ["O", 0.7068, 0.3006, 0.8933], ["O", 0.1048, 0.8697, 0.5691], ["N", 0.3098, 0.5185, 0.5255], ["O", 0.3444, 0.9447, 0.9626], ["La", 0.8499, 0.9973, 0.7255], ["O", 0.7193, 0.8652, 0.6984], ["La", 0.1681, 0.4135, 0.6359], ["Be", 0.4928, 0.6988, 0.9155], ["O", 0.2633, 0.9675, 0.5285], ["O", 0.6265, 0.1422, 0.4617], ["O", 0.8186, 0.6415, 0.7396], ["N", 0.065, 0.4923, 0.8834], ["La", 0.7659, 0.7077, 0.9357], ["Be", 0.3389, 0.9163, 0.4974], ["N", 0.6349, 0.6109, 0.9776], ["O", 0.444, 0.4201, 0.8776], ["N", 0.1206, 0.6313, 0.4664], ["N", 0.1812, 0.126, 0.76], ["O", 0.4286, 0.2596, 0.5124], ["La", 0.9223, 0.7635, 0.7774], ["La", 0.8191, 0.8859, 0.6253], ["O", 0.5255, 0.6079, 0.5827], ["O", 0.48, 0.9715, 0.9064], ["La", 0.1979, 0.7623, 0.7335], ["O", 0.5748, 0.5259, 0.661], ["La", 0.3681, 0.4013, 0.477], ["O", 0.9216, 0.0132, 0.5824], ["N", 0.4043, 0.1513, 0.6826], ["N", 0.9721, 0.3506, 0.7202], ["O", 0.3017, 0.7943, 0.4839], ["N", 0.0253, 0.9068, 0.6416], ["O", 0.6908, 0.1044, 0.5448], ["La", 0.9744, 0.5345, 0.7144], ["O", 0.4102, 0.2097, 0.7687], ["O", 0.6351, 0.9805, 0.62], ["La", 0.6183, 0.2914, 0.517], ["Be", 0.0626, 0.9004, 0.6868], ["O", 0.6336, 0.2368, 0.6586], ["La", 0.1709, 0.5048, 0.7951], ["Be", 0.9396, 0.3794, 0.5965], ["La", 0.1101, 0.9772, 0.8158], ["O", 0.3556, 0.4904, 0.7586], ["La", 0.5975, 0.4591, 0.9228], ["Be", 0.4579, 0.9096, 0.9433], ["O", 0.1813, 0.9601, 0.7031], ["O", 0.879, 0.098, 0.9048], ["O", 0.6064, 0.6281, 0.7369], ["O", 0.6127, 0.3134, 0.5846], ["Be", 0.5673, 0.8781, 0.6372], ["O", 0.5497, 0.017, 0.7533], ["La", 0.6051, 0.1997, 0.78], ["Be", 0.5681, 0.7298, 0.5876], ["N", 0.3088, 0.9976, 0.8252], ["La", 0.7387, 0.1637, 0.6076], ["La", 0.2736, 0.7659, 0.9529], ["O", 0.2894, 0.4701, 0.9622], ["O", 0.0305, 0.5564, 0.6477], ["N", 0.3391, 0.45, 0.6814], ["La", 0.4715, 0.5358, 0.8216], ["La", 0.4035, 0.6097, 0.6411], ["La", 0.0518, 0.2745, 0.8768], ["La", 0.3342, 0.7886, 0.8413], ["O", 0.1043, 0.1123, 0.4654], ["O", 0.8869, 0.2832, 0.6202], ["O", 0.7512, 0.8602, 0.7924], ["Be", 0.1243, 0.0583, 0.7255], ["N", 0.8726, 0.6745, 0.874], ["La", 0.8543, 0.6321, 0.5438], ["O", 0.1986, 0.3137, 0.4941], ["La", 0.3072, 0.0241, 0.6447], ["La", 0.2814, 0.2593, 0.7152], ["N", 0.5921, 0.6369, 0.8949], ["N", 0.6571, 0.1287, 0.9697], ["La", 0.3549, 0.0148, 0.7563], ["La", 0.82, 0.011, 0.8408], ["O", 0.4481, 0.9786, 0.4896], ["Be", 0.4097, 0.2987, 0.8935], ["Be", 0.1847, 0.9665, 0.5619], ["Be", 0.6697, 0.4394, 0.7849], ["O", 0.3695, 0.6837, 0.9049], ["La", 0.583, 0.8295, 0.7534], ["O", 0.6161, 0.7616, 0.6276], ["O", 0.1412, 0.3213, 0.8125], ["Be", 0.7698, 0.2585, 0.8554], ["O", 0.2569, 0.5631, 0.6017], ["La", 0.0101, 0.9745, 0.9196], ["N", 0.4014, 0.1182, 0.5927], ["N", 0.0133, 0.8214, 0.7221], ["N", 0.5496, 0.81, 0.5514], ["La", 0.5858, 0.1305, 0.8992], ["La", 0.8784, 0.4972, 0.8406], ["O", 0.1746, 0.5664, 0.7266], ["Be", 0.288, 0.5088, 0.7199], ["La", 0.114, 0.4856, 0.5266], ["La", 0.2959, 0.2855, 0.9667], ["N", 0.5387, 0.4974, 0.4885], ["O", 0.5573, 0.3868, 0.794], ["N", 0.0065, 0.2972, 0.9461], ["O", 0.15, 0.0552, 0.5912], ["O", 0.9466, 0.803, 0.9523], ["O", 0.7398, 0.1536, 0.7339], ["N", 0.6832, 0.682, 0.5015], ["La", 0.9994, 0.2295, 0.7721], ["N", 0.4755, 0.2738, 0.9412], ["Be", 0.3897, 0.8267, 0.6893], ["Be", 0.6685, 0.787, 0.5317], ["O", 0.4339, 0.1912, 0.8679], ["Be", 0.6545, 0.5466, 0.5061], ["N", 0.9731, 0.881, 0.8585], ["O", 0.5012, 0.7444, 0.8116], ["La", 0.7964, 0.3108, 0.6949], ["O", 0.6937, 0.1584, 0.8382], ["La", 0.4537, 0.273, 0.6272], ["La", 0.7126, 0.6666, 0.68], ["N", 0.7998, 0.4681, 0.9486], ["N", 0.1278, 0.6399, 0.9731], ["La", 0.8432, 0.0007, 0.5232], ["O", 0.7614, 0.8594, 0.8856], ["O", 0.9336, 0.49, 0.4905], ["O", 0.3127, 0.3608, 0.5873], ["N", 0.708, 0.5526, 0.8052], ["La", 0.6788, 0.477, 0.6006], ["La", 0.277, 0.1934, 0.548], ["N", 0.8865, 0.2963, 0.838], ["O", 0.0003, 0.5954, 0.7981], ["O", 0.1564, 0.7921, 0.8032], ["N", 0.1672, 0.1096, 0.9656], ["O", 0.7797, 0.8406, 0.5472], ["Be", 0.3097, 0.4805, 0.5701], ["Be", 0.7156, 0.6011, 0.7617], ["La", 0.5247, 0.0012, 0.5562], ["La", 0.45, 0.6619, 0.5191], ["La", 0.297, 0.2102, 0.8203], ["Be", 0.9032, 0.5611, 0.6315], ["O", 0.2004, 0.8535, 0.8991], ["O", 0.8778, 0.694, 0.6184], ["O", 0.8209, 0.5156, 0.6652], ["O", 0.9351, 0.0415, 0.7887], ["La", 0.0816, 0.7207, 0.6169], ["O", 0.8775, 0.4909, 0.5931], ["La", 0.2691, 0.5014, 0.8952], ["N", 0.4657, 0.9063, 0.6646], ["La", 0.2979, 0.0405, 0.8971], ["La", 0.818, 0.2525, 0.945], ["O", 0.043, 0.6599, 0.5494]]}, "structure_after_r2scan": {"lattice_angstrom": [[12.272, 0.0, 0.0], [0.0, 12.272, 0.0], [0.0, 0.0, 34.582]], "sites_fractional": [["Ga", 0.0241, 0.0032, 0.4442], ["Ga", 0.1467, 0.2445, 0.4545], ["Ga", 0.0055, 0.5511, 0.4486], ["Ga", 0.2363, 0.7093, 0.443], ["Ga", 0.5114, 0.048, 0.4493], ["Ga", 0.7348, 0.23, 0.4397], ["Ga", 0.5636, 0.5324, 0.4372], ["Ga", 0.6772, 0.6958, 0.4487], ["Sb", 0.0983, 0.3854, 0.4], ["Sb", 0.3606, 0.1449, 0.4043], ["Sb", 0.1378, 0.8696, 0.3991], ["Sb", 0.3825, 0.6125, 0.3994], ["Sb", 0.6309, 0.3689, 0.3938], ["Sb", 0.8758, 0.1102, 0.4005], ["Sb", 0.6162, 0.88, 0.4062], ["Sb", 0.8607, 0.642, 0.4014], ["Ga", 0.9921, 0.2449, 0.3556], ["Ga", 0.2576, 0.006, 0.3572], ["Ga", 0.9992, 0.7529, 0.3568], ["Ga", 0.2476, 0.4955, 0.3563], ["Ga", 0.4924, 0.2462, 0.3556], ["Ga", 0.7434, 0.9913, 0.3569], ["Ga", 0.5, 0.7549, 0.3573], ["Ga", 0.7562, 0.5035, 0.3549], ["Sb", 0.125, 0.125, 0.3105], ["Sb", 0.375, 0.375, 0.3105], ["Sb", 0.125, 0.625, 0.3105], ["Sb", 0.375, 0.875, 0.3105], ["Sb", 0.625, 0.125, 0.3105], ["Sb", 0.875, 0.375, 0.3105], ["Sb", 0.625, 0.625, 0.3105], ["Sb", 0.875, 0.875, 0.3105], ["Ga", 0.0, 0.0, 0.2662], ["Ga", 0.25, 0.25, 0.2662], ["Ga", 0.0, 0.5, 0.2662], ["Ga", 0.25, 0.75, 0.2662], ["Ga", 0.5, 0.0, 0.2662], ["Ga", 0.75, 0.25, 0.2662], ["Ga", 0.5, 0.5, 0.2662], ["Ga", 0.75, 0.75, 0.2662], ["Sb", 0.125, 0.375, 0.2218], ["Sb", 0.375, 0.125, 0.2218], ["Sb", 0.125, 0.875, 0.2218], ["Sb", 0.375, 0.625, 0.2218], ["Sb", 0.625, 0.375, 0.2218], ["Sb", 0.875, 0.125, 0.2218], ["Sb", 0.625, 0.875, 0.2218], ["Sb", 0.875, 0.625, 0.2218], ["Ga", 0.0, 0.25, 0.1774], ["Ga", 0.25, 0.0, 0.1774], ["Ga", 0.0, 0.75, 0.1774], ["Ga", 0.25, 0.5, 0.1774], ["Ga", 0.5, 0.25, 0.1774], ["Ga", 0.75, 0.0, 0.1774], ["Ga", 0.5, 0.75, 0.1774], ["Ga", 0.75, 0.5, 0.1774], ["Sb", 0.125, 0.125, 0.1331], ["Sb", 0.375, 0.375, 0.1331], ["Sb", 0.125, 0.625, 0.1331], ["Sb", 0.375, 0.875, 0.1331], ["Sb", 0.625, 0.125, 0.1331], ["Sb", 0.875, 0.375, 0.1331], ["Sb", 0.625, 0.625, 0.1331], ["Sb", 0.875, 0.875, 0.1331], ["Ga", 0.002, 0.998, 0.0883], ["Ga", 0.2547, 0.2505, 0.088], ["Ga", 0.9988, 0.4984, 0.0886], ["Ga", 0.2508, 0.7519, 0.0884], ["Ga", 0.5008, 0.9979, 0.0882], ["Ga", 0.7535, 0.2494, 0.0869], ["Ga", 0.502, 0.4946, 0.0876], ["Ga", 0.7523, 0.7503, 0.0883], ["Sb", 0.1177, 0.3644, 0.0443], ["Sb", 0.3864, 0.1297, 0.0426], ["Sb", 0.1263, 0.8759, 0.0433], ["Sb", 0.3731, 0.6231, 0.0447], ["Sb", 0.6252, 0.3684, 0.0419], ["Sb", 0.8906, 0.1273, 0.0409], ["Sb", 0.6224, 0.8689, 0.0427], ["Sb", 0.875, 0.6232, 0.0444], ["Ga", 0.0491, 0.2041, 0.9873], ["Ga", 0.243, 0.0166, 0.0004], ["Ga", 0.0106, 0.7361, 0.9987], ["Ga", 0.2069, 0.5326, 0.0051], ["Ga", 0.536, 0.2261, 0.9894], ["Ga", 0.7137, 0.0416, 0.01], ["Ga", 0.5334, 0.7032, 0.0003], ["Ga", 0.7368, 0.5088, 0.9988], ["O", 0.1773, 0.2273, 0.6627], ["O", 0.4809, 0.7758, 0.9543], ["La", 0.9944, 0.4969, 0.945], ["La", 0.011, 0.1407, 0.6468], ["N", 0.7339, 0.4729, 0.5317], ["O", 0.0585, 0.3652, 0.5862], ["O", 0.2709, 0.2882, 0.8992], ["O", 0.785, 0.3102, 0.4812], ["O", 0.1253, 0.0851, 0.8695], ["N", 0.2949, 0.5766, 0.8309], ["La", 0.0624, 0.6934, 0.8635], ["O", 0.2875, 0.7498, 0.6698], ["Be", 0.8675, 0.7964, 0.8755], ["La", 0.5771, 0.0685, 0.6886], ["La", 0.1089, 0.8002, 0.5103], ["O", 0.7233, 0.4413, 0.7392], ["Be", 0.0349, 0.9614, 0.6], ["Be", 0.8212, 0.4216, 0.4998], ["O", 0.3771, 0.8169, 0.7356], ["O", 0.8165, 0.0831, 0.664], ["O", 0.9744, 0.922, 0.4858], ["O", 0.0055, 0.0889, 0.7127], ["La", 0.525, 0.4362, 0.7153], ["La", 0.6702, 0.7098, 0.842], ["O", 0.7015, 0.2979, 0.8956], ["O", 0.0968, 0.8761, 0.5716], ["N", 0.3031, 0.5228, 0.5276], ["O", 0.3329, 0.9316, 0.9666], ["La", 0.8405, 0.9983, 0.7267], ["O", 0.7237, 0.8618, 0.6961], ["La", 0.1677, 0.4178, 0.6406], ["Be", 0.4846, 0.6919, 0.9166], ["O", 0.2605, 0.966, 0.5316], ["O", 0.6221, 0.1459, 0.4626], ["O", 0.8062, 0.6455, 0.7395], ["N", 0.0695, 0.4953, 0.8828], ["La", 0.7563, 0.705, 0.9369], ["Be", 0.3351, 0.9185, 0.4992], ["N", 0.6289, 0.6045, 0.9797], ["O", 0.4454, 0.4018, 0.873], ["N", 0.1217, 0.6324, 0.4681], ["N", 0.1738, 0.1169, 0.7651], ["O", 0.419, 0.2632, 0.5126], ["La", 0.9107, 0.7617, 0.7764], ["La", 0.8116, 0.8857, 0.6288], ["O", 0.5208, 0.6097, 0.5829], ["O", 0.4795, 0.9654, 0.914], ["La", 0.1897, 0.7494, 0.7329], ["O", 0.5733, 0.5182, 0.6574], ["La", 0.3555, 0.4078, 0.4793], ["O", 0.9139, 0.0186, 0.586], ["N", 0.4026, 0.1588, 0.6863], ["N", 0.9683, 0.3476, 0.7255], ["O", 0.2993, 0.7972, 0.4851], ["N", 0.0189, 0.9135, 0.6445], ["O", 0.6855, 0.1022, 0.5462], ["La", 0.9629, 0.5296, 0.7172], ["O", 0.4009, 0.1892, 0.775], ["O", 0.6281, 0.982, 0.623], ["La", 0.6089, 0.2953, 0.5176], ["Be", 0.0591, 0.9039, 0.6893], ["O", 0.6269, 0.2538, 0.6634], ["La", 0.1636, 0.4932, 0.7945], ["Be", 0.9386, 0.3782, 0.5993], ["La", 0.1054, 0.9613, 0.8163], ["O", 0.3486, 0.4492, 0.7566], ["La", 0.594, 0.4529, 0.9209], ["Be", 0.448, 0.8996, 0.9489], ["O", 0.1779, 0.9605, 0.7058], ["O", 0.8887, 0.0982, 0.9083], ["O", 0.592, 0.6139, 0.7348], ["O", 0.6087, 0.3099, 0.5852], ["Be", 0.5574, 0.8809, 0.6404], ["O", 0.5423, 0.003, 0.7537], ["La", 0.5889, 0.172, 0.7876], ["Be", 0.5606, 0.7308, 0.5893], ["N", 0.3064, 0.9719, 0.8274], ["La", 0.7309, 0.1641, 0.6093], ["La", 0.2628, 0.7527, 0.9539], ["O", 0.2661, 0.467, 0.9612], ["O", 0.0283, 0.5624, 0.6503], ["N", 0.3418, 0.4493, 0.6791], ["La", 0.4722, 0.5113, 0.8138], ["La", 0.4018, 0.6129, 0.6413], ["La", 0.0419, 0.2585, 0.8801], ["La", 0.3354, 0.7672, 0.8387], ["O", 0.0986, 0.1138, 0.4681], ["O", 0.8751, 0.2881, 0.6225], ["O", 0.7394, 0.8553, 0.7937], ["Be", 0.1191, 0.0554, 0.7285], ["N", 0.8679, 0.6637, 0.8765], ["La", 0.8502, 0.6368, 0.5461], ["O", 0.1828, 0.3196, 0.4982], ["La", 0.3002, 0.0355, 0.6472], ["La", 0.2805, 0.2581, 0.7212], ["N", 0.5881, 0.6349, 0.8968], ["N", 0.6543, 0.1345, 0.9747], ["La", 0.3468, 0.0013, 0.7576], ["La", 0.8151, 0.9986, 0.8425], ["O", 0.4431, 0.9822, 0.4906], ["Be", 0.4079, 0.2865, 0.8933], ["Be", 0.1781, 0.9714, 0.5642], ["Be", 0.6792, 0.426, 0.7816], ["O", 0.362, 0.6736, 0.905], ["La", 0.5772, 0.8136, 0.7522], ["O", 0.599, 0.7621, 0.6305], ["O", 0.1315, 0.3148, 0.8155], ["Be", 0.7636, 0.2492, 0.8588], ["O", 0.2494, 0.567, 0.603], ["La", 0.0079, 0.9631, 0.9222], ["N", 0.3967, 0.1259, 0.5956], ["N", 0.0114, 0.8206, 0.7238], ["N", 0.5439, 0.8123, 0.5532], ["La", 0.5815, 0.1233, 0.9047], ["La", 0.8725, 0.4871, 0.8399], ["O", 0.1759, 0.5529, 0.7263], ["Be", 0.2889, 0.4952, 0.7194], ["La", 0.1067, 0.4857, 0.5335], ["La", 0.2844, 0.2812, 0.9652], ["N", 0.5352, 0.4923, 0.4892], ["O", 0.5726, 0.3608, 0.7825], ["N", 0.0038, 0.3025, 0.9496], ["O", 0.1432, 0.0613, 0.593], ["O", 0.9381, 0.8005, 0.9573], ["O", 0.7294, 0.1594, 0.7399], ["N", 0.6732, 0.6828, 0.5029], ["La", 0.9933, 0.2205, 0.7753], ["N", 0.4701, 0.2735, 0.9425], ["Be", 0.3762, 0.8267, 0.6893], ["Be", 0.6619, 0.7875, 0.5335], ["O", 0.4299, 0.1735, 0.8704], ["Be", 0.6493, 0.5457, 0.5076], ["N", 0.9668, 0.8725, 0.8605], ["O", 0.5007, 0.7254, 0.8094], ["La", 0.796, 0.3037, 0.6972], ["O", 0.6897, 0.1458, 0.8451], ["La", 0.4483, 0.2837, 0.6296], ["La", 0.7076, 0.6593, 0.6793], ["N", 0.7964, 0.4632, 0.9505], ["N", 0.1166, 0.6365, 0.9792], ["La", 0.8387, 0.9976, 0.5265], ["O", 0.7564, 0.849, 0.8866], ["O", 0.9324, 0.4914, 0.4926], ["O", 0.3077, 0.3666, 0.5887], ["N", 0.7002, 0.5368, 0.8062], ["La", 0.6848, 0.4685, 0.6023], ["La", 0.2704, 0.1991, 0.5516], ["N", 0.8808, 0.2883, 0.8419], ["O", 0.99, 0.5867, 0.7952], ["O", 0.1534, 0.7742, 0.8039], ["N", 0.1557, 0.1055, 0.968], ["O", 0.7737, 0.8362, 0.5494], ["Be", 0.305, 0.486, 0.5724], ["Be", 0.7111, 0.5709, 0.7567], ["La", 0.518, 0.0031, 0.5588], ["La", 0.4473, 0.6643, 0.5203], ["La", 0.2811, 0.1972, 0.824], ["Be", 0.9035, 0.5636, 0.6325], ["O", 0.1881, 0.8425, 0.902], ["O", 0.8692, 0.6944, 0.6205], ["O", 0.82, 0.513, 0.6643], ["O", 0.9281, 0.0281, 0.7903], ["La", 0.0813, 0.7253, 0.6205], ["O", 0.8859, 0.4934, 0.593], ["La", 0.2729, 0.491, 0.8921], ["N", 0.455, 0.9111, 0.6675], ["La", 0.2978, 0.0185, 0.8954], ["La", 0.814, 0.2573, 0.9479], ["O", 0.0393, 0.6641, 0.5524]]}, "definitions": "The barrier for holes is the channel's valence edge less the insulator's, and that for electrons is the insulator's conduction edge less the channel's. By our own rule, the glass's valence edge passes over one filled level for every 20 anions, which in oxides usually puts it 0.2 to 0.7 eV under the highest, and with nitrogen can put it further. Its conduction edge passes over up to as many empty levels that are spread over fewer than ten atoms.", "run_times": ["r²SCAN and HSE06 on the channel's crystal in our DFT code (8 atoms): 64 s on 16 vCPUs (AMD EPYC).", "melt, quench and vibrations of the glass with PET-MAD, 6 runs (102 atoms): 1,011 to 2,398 s each on 4 vCPUs (AMD EPYC, Intel Xeon).", "r²SCAN relaxation of the glass in our DFT code, 6 runs (102 atoms): 305 to 897 s each on 16 vCPUs (Intel Xeon).", "levels of the glass in our DFT code, once with HSE06 and twice with dielectric-dependent PBE0, 6 runs (102 atoms): 375 to 579 s each on 16 vCPUs (Intel Xeon).", "melt and quench of the insulator on the channel with PET-MAD, 10 runs (257 atoms): 570 to 1,571 s each on 16 vCPUs (AMD EPYC).", "r²SCAN relaxation of the stack in our DFT code, 10 runs (257 atoms): 537 to 1,566 s each on 16 vCPUs (AMD EPYC, Intel Xeon)."]}